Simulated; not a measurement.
{"formula": "Ba2TaMoO6", "space_group": "Fm-3m", "property": "surface energy and band edges", "of": {"face": "(1 1 0)", "termination": "2 O, with Ba2TaMoO2 at 1.41 Å beneath it as cut"}, "method": {"name": "r²SCAN+U (U = 2.7 eV on Mo) on a slab, with HSE06 for the band edges that are marked so", "program": "dft", "known_error": "Magnets with a gap are untested, and on ten faces of other crystals ionisation energies were on average 0.8 eV too low in r²SCAN and 0.4 eV off in HSE06, and up to 1.7 and 1.1 too low. No slab in those tests had a U."}, "notes": ["Those differ slightly, which adds to the error of any difference between the runs, and can by itself fail a check.", "The slab was started in the crystal's magnetic order, and no other was tried at the face.", "The band edges are the crystal's own, and leave out the face's states in the gap.", "The moments are sizes, for each element's outermost atoms, however deep those lie. Each is within a sphere whose radius is about 0.4 of its atom's shortest bond, so a change in that bond at the face changes the value by that alone.", "The cut parts a slightly buckled plane of atoms, and a face that ends in the whole plane can have very different values.", "The cut breaks 25.0 Ba–O (2.91 Å) and 8.3 Mo–O (2.13 Å) bonds per nm², for the two new faces together.", "With a U, the d or f electrons at a face may have several states, and no other was sought.", "The slab is bare and stoichiometric. A learned potential (PET-OMat) chose its cut and starting positions, from which r²SCAN+U relaxed it, with its middle held. A reconstruction may have been missed.", "The values leave out spin–orbit coupling.", "The remaining notes are on the crystal's structure and ground state.", "The gap in r²SCAN+U may be too narrow, but a U on Mo or W can also open a gap in a crystal that is really a metal.", "r²SCAN+U can choose the wrong magnetic order, or give one to a crystal that really has none."], "caution": "Some of these results are doubtful; see the notes after them.", "structure": {"cell": {"a": 8.233}, "sites": [["Ba", "8c", 0.25, 0.25, 0.25], ["Ta", "4a", 0, 0, 0], ["Mo", "4b", 0.5, 0.5, 0.5], ["O", "24e", 0.242, 0, 0]], "relaxed_in": "r²SCAN+U (U = 2.7 eV on Mo)", "starting_structure": "a calculated one from the Alexandria database", "slab": {"atoms": 60, "thickness_A": 17.5, "surface_cell": {"a": 5.82, "b": 8.23, "gamma": 90.0}}}, "values": {"surface_energy_J_per_m2": 1.71, "ionisation_energy_eV": 4.82, "electron_affinity_eV": 2.94, "ionisation_energy_hse06_eV": 4.72, "electron_affinity_hse06_eV": 3.13, "gap_at_face_eV": 0.89, "filled_surface_states_above_valence_top_eV": 0.35, "empty_surface_states_below_conduction_bottom_eV": 0.65, "tensile_surface_stress_averaged_over_directions_N_per_m": -1.2, "outer_atoms_move_out_from_slab_middle_A": {"O": -0.14}, "moment_within_spheres_of_topmost_atoms_μB": {"Mo": 1.39}, "their_moment_within_spheres_in_the_crystal_μB": {"Mo": 1.68}}, "ground_state": {"method": "r²SCAN+U", "program": "dft", "energy_above_hull_meV_per_atom": 0, "magnetic_order": "antiferromagnetic"}, "notes_on_the_results": {"notes": ["The surface stress isn't converged with thickness: a thinner slab gives -1.6 N/m.", "The remaining notes are on the crystal's structure and ground state.", "The lowest calculated mixture of competing phases rests on the fitted energy of Mo, with which that metal's compounds are usually off by 0.1 eV for each of its atoms, and seldom by over 0.3. Alloys and other metal-rich compounds of Mo are left out in r²SCAN+U, and one of them might lower the mixture."]}, "run_times": {"this_property": ["The learned potential PET-OMat, first guess at the structure, which DFT may not use (20 atoms): 9 s on 4 vCPUs (AMD EPYC).", "The learned potential PET-OMat, screening and relaxations of candidate slabs, 4 runs: from 96 s (at most 96 atoms, 1 face) to 7.5 min (at most 200 atoms, 2 faces) on 16 vCPUs (AMD EPYC), summing to 14 min.", "r²SCAN+U single point, 12 runs (spin-polarised): from 25 s (40 atoms, 6 k-points, cell with vacuum) to 15 min (100 atoms, 60 k-points, cell with vacuum) on 16 vCPUs (AMD EPYC), summing to 32 min.", "r²SCAN+U single point, 4 runs (spin-polarised): from 19 s (20 atoms, 48 k-points) to 52 s (40 atoms, 9 k-points, cell with vacuum) on 4 vCPUs (AMD EPYC), summing to 2.0 min.", "r²SCAN+U relaxation in a fixed cell, 6 runs (spin-polarised, cell with vacuum): from 35 s (40 atoms, 9 k-points, 4 steps) to 9.2 min (100 atoms, 6 k-points, 14 steps) on 16 vCPUs (AMD EPYC), summing to 16 min.", "r²SCAN+U single point with band energies, 3 runs (spin-polarised, cell with vacuum): from 91 s (60 atoms, 16 k-points, bands at 17 k-points) to 8.8 min (100 atoms, 8 k-points, bands at 18 k-points) on 16 vCPUs (AMD EPYC), summing to 12 min.", "r²SCAN+U single point with band energies (20 atoms, 32 k-points, bands at 1 k-point, spin-polarised): 18 s on 4 vCPUs (AMD EPYC).", "HSE06 single point (20 atoms, 32 k-points, spin-polarised): 22 s on 16 vCPUs (AMD EPYC).", "PBEsol+U single point (20 atoms, 8 k-points, spin-polarised): 6 s on 4 vCPUs (AMD EPYC).", "HSE06 single point (20 atoms, 32 k-points, spin-polarised): 63 s on 16 vCPUs (AMD EPYC).", "HSE06 single point, 3 runs (spin-polarised, cell with vacuum): from 2.0 min (40 atoms, 9 k-points) to 12 min (60 atoms, 6 k-points) on 16 vCPUs (AMD EPYC), summing to 16 min.", "Together these used 25 vCPU-hours.", "These runs were for 4 cuts of its faces together."]}}